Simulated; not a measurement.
{"material": "Pnma NiGe(101) on P6₄22 TaSi₂(10-11)", "family": "joints between two conductors", "design": {"substrate": "TaSi2", "film": "NiGe", "fit": 1}, "method": "One abrupt interface between two stoichiometric slabs in vacuum, at 0 K, with the film strained to the substrate. Indices are on the axes of each space group's standard setting. Each crystal was relaxed beforehand in r²SCAN+rVV10 in VASP. The learned potential PET-MAD ranked its faces and endings, and with D3 chose the arrangement, and but for magnetic metals and some other magnets set the film's thinning and inner displacements and each slab's far face, which DFT holds as they are. r²SCAN+rVV10 in our DFT code (PAW, 480 eV, dipole correction) relaxed up to 6 Å on each side of the interface, and the same atoms of each slab alone, for up to three pairs of endings. The values are those of the pair with the highest work of separation less the cost of its two cuts, which is the potential's less what the bare slabs gain in DFT.", "check_against_measurements": {"summary": "The works were compared with published values for 30 pairs. The 6 pairs of solid elements, whose values rest on estimated surface energies, were 0.27 J/m² off (root mean square), but the 24 of a metal on a carbide, nitride or boride, mostly measured as liquid drops and then raised by 28% (the median by which the solid metals' calculated surface energies exceed their liquids' measured surface tensions), were 1.3 J/m² too high on average, and their differences hardly beat predicting none (1.15 against 1.26 J/m²). The work functions of 41 faces, nearly all of elements, were 0.31 eV off, and 0.11 eV too low on average. Works between other compounds, and the distance, are unchecked. About a fifth of the library was added after this comparison: most of its magnets, ordered alloys and semimetals, every crystal of over 24 atoms, and those with Pr, Nd or a noble gas.", "properties": {"work of separation": {"bar": "missed, with an error in a change of 1.18 J/m², against a bar of 0.45 and 1.44 for predicting no change", "least_change_taken_as_resolved": "1.45 J/m²"}, "contact potential": {"bar": "missed, with an error in a change of 0.41 eV, against a bar of 0.30 and 0.82 for predicting no change", "least_change_taken_as_resolved": "0.45 eV"}}}, "warnings": ["Nothing tests how far the two crystals would react in time, or whether this interface could be grown. Other faces, endings or oxygen contents can give very different values."], "substrate": {"formula": "TaSi2", "space_group": "P6_422", "lattice_lengths_A": [4.767, 4.767, 6.553], "face": "(10-11)", "cells_in_the_ending": 1, "outer_planes_before_relaxing": "Si, TaSi at 0.5 Å, Ta at 1.1 Å, TaSi at 1.7 Å", "on_the_relaxed_bare_face": "each element's outermost atom lies at a depth of 0.0 Å for Si and 0.6 Å for Ta", "bare_work_function_eV": 4.64}, "film": {"formula": "NiGe", "space_group": "Pnma", "lattice_lengths_A": [5.315, 3.426, 5.777], "face": "(101)", "cells_in_the_ending": 1, "outer_planes_before_relaxing": "Ni₂Ge, Ge at 0.8 Å, Ge at 1.6 Å, Ni₂Ge at 2.4 Å", "on_the_relaxed_bare_face": "each element's outermost atom lies at a depth of 0.0 Å for Ge and 0.1 Å for Ni", "note": "The lattice lengths are the unstrained crystal's, and the bare levels the strained film's.", "bare_work_function_eV": 4.66}, "fit": "4 cells of NiGe(101) on 3 of TaSi₂(10-11), with [12-1] along [1-10-1], in 110.8 Å² and 204 atoms; the film is strained by +4.4% and −1.3% in the plane and −1.6% along its normal", "values": {"work_of_separation_J_per_m2": 3.12, "shortest_distance_across_A": 2.13, "contact_potential_eV": 0.02}, "standard_errors": {"work_of_separation_J_per_m2": 0.12, "contact_potential_eV": 0.1, "shortest_distance_across_A": 0.02}, "definitions": {"work_of_separation_J_per_m2": "The energy to part the interface into two relaxed slabs, with the film still strained.", "shortest_distance_across_A": "The shortest distance between an atom of the substrate and one of the film.", "contact_potential_eV": "The film's work function less the substrate's, on the bare faces that join.", "standard_errors": "Rough allowances for tied endings, a field in a slab, charge in r²SCAN's bands or a semimetal's gap on the k-mesh. They aren't statistical, and leave out the method's own error."}, "search": ["the learned potential PET-MAD, with D3's dispersion, relaxed 96 placings of 6 pairs of endings, and has a work of separation of 3.46 J/m² for this one", "TaSi₂ ends, before relaxing and in one cell of its face, in Si, TaSi at 0.5 Å, Ta at 1.1 Å, TaSi at 1.7 Å", "NiGe ends, before relaxing and in one cell of its face, in Ni₂Ge, Ge at 0.8 Å, Ge at 1.6 Å, Ni₂Ge at 2.4 Å"], "other_endings": ["in the same DFT with NiGe ending in Ge, Ni₂Ge at 0.8 Å, Ni₂Ge at 2.3 Å, which ranks 0.10 J/m² behind: contact potential +0.23 eV and work of separation 2.89 J/m², with a bare work function of 4.87 eV for NiGe and Ni–Si nearest across (its joined cell's furthest atom, of Ni, moved 1.13 Å; less sure, for a rearranged bare slab)", "in the same DFT with TaSi₂ ending in Si, Si at 0.7 Å, TaSi at 1.2 Å, Ta at 1.8 Å (the cut goes through a plane of Si₂, and leaves it partly filled, with Si) and NiGe ending in Ge, Ni₂Ge at 0.8 Å, Ni₂Ge at 2.3 Å, which ranks 0.22 J/m² behind: contact potential +0.15 eV and work of separation 2.63 J/m², with a bare work function of 4.72 eV for TaSi₂, a bare work function of 4.87 eV for NiGe and Ni–Si nearest across (its joined cell's furthest atom, of Ni, moved 1.34 Å; less sure, for a rearranged joined cell and a rearranged bare slab)", "another pair of endings ties with the first, in this ranking or in the potential's alone, so its values could have come first"], "bonding": "shortest distance across 2.13 Å (Ni–Si, the film's atom first); contacts within 1.17 times their covalent radii and 0.7 Å of both atoms' shortest: Ni–Si 9.0 per nm² at 2.13–2.59 Å, Ge–Si 3.6 per nm² at 2.50–2.62 Å, Ni–Ta 9.9 per nm² at 2.59–3.08 Å, Ge–Ta 9.0 per nm² at 2.71–3.33 Å", "structure": {"cell_A": [[-7.151, -7.745, 0.0], [7.151, -7.745, 0.0], [0.0, 0.0, 38.4]], "symbols": "Si Si Si Si Ta Ta Ta Si Si Si Si Si Si Ta Ta Ta Si Si Si Si Si Si Ta Ta Ta Si Si Si Si Si Si Ta Ta Ta Si Si Si Si Si Si Ta Ta Ta Si Si Si Si Si Si Ta Ta Ta Si Si Si Si Si Si Ta Ta Ta Si Si Si Si Si Si Ta Ta Ta Si Si Si Si Si Si Ta Ta Ta Si Si Si Si Si Si Ta Ta Ta Si Si Si Si Si Si Ta Ta Ta Si Si Si Si Si Si Ta Ta Ta Si Si Ni Ni Ge Ge Ge Ge Ni Ni Ni Ni Ge Ge Ge Ge Ni Ni Ni Ni Ge Ge Ge Ge Ni Ni Ni Ni Ge Ge Ge Ge Ni Ni Ni Ni Ge Ge Ge Ge Ni Ni Ni Ni Ge Ge Ge Ge Ni Ni Ni Ni Ge Ge Ge Ge Ni Ni Ni Ni Ge Ge Ge Ge Ni Ni Ni Ni Ge Ge Ge Ge Ni Ni Ni Ni Ge Ge Ge Ge Ni Ni Ni Ni Ge Ge Ge Ge Ni Ni Ni Ni Ge Ge Ge Ge Ni Ni", "substrate_atoms": 108, "positions_from_the_learned_potential_A": [[-1.16, -4.27, 6.99], [-1.22, -6.74, 6.98], [-0.01, -1.39, 7.56], [1.24, -6.25, 8.01], [3.59, -11.4, 8.09], [4.74, -8.43, 8.66], [-1.2, -5.5, 9.34], [-1.16, -2.91, 9.23], [7.12, -7.75, 9.73], [3.5, -9.95, 10.36], [1.13, -4.76, 10.41], [0.01, -6.97, 11.03], [-1.14, -4.04, 11.55], [-1.2, -1.45, 11.57], [-2.38, -6.25, 12.13], [3.58, -11.05, 12.72], [3.63, -8.45, 12.74], [-0.0, -5.55, 13.24], [5.9, -7.75, 13.85], [-1.25, -2.55, 13.91], [-2.38, -4.75, 14.52], [3.62, -9.59, 15.0], [-1.19, -7.02, 15.03], [0.0, -4.07, 15.6], [5.93, -8.84, 16.2], [1.25, -6.27, 16.24], [-2.37, -3.38, 16.67], [-1.24, -5.62, 17.29], [3.49, -8.06, 17.36], [-0.01, -2.56, 18.0], [1.24, -7.4, 18.6], [1.15, -4.84, 18.5], [4.8, -9.59, 18.92], [-1.17, -6.77, 19.62], [-1.23, -4.16, 19.44], [-0.11, -1.04, 20.09], [3.61, -4.27, 6.99], [3.55, -6.74, 6.98], [-2.4, -9.13, 7.56], [-1.15, -14.0, 8.01], [1.2, -3.65, 8.09], [-4.8, -8.43, 8.66], [3.56, -5.5, 9.34], [-3.55, -10.65, 9.23], [-2.42, -7.75, 9.73], [1.11, -2.21, 10.36], [-1.25, -12.51, 10.41], [4.78, -6.97, 11.03], [3.63, -4.04, 11.55], [-3.58, -9.19, 11.57], [2.38, -6.25, 12.13], [1.19, -3.3, 12.72], [-5.9, -8.45, 12.74], [4.77, -5.55, 13.24], [-3.63, -7.75, 13.85], [-3.63, -10.29, 13.91], [2.38, -4.75, 14.52], [1.23, -1.85, 14.99], [3.58, -6.99, 15.03], [-2.39, -11.79, 15.64], [-3.58, -8.89, 16.2], [-1.15, -13.98, 16.23], [2.35, -3.4, 16.69], [3.52, -5.55, 17.34], [-6.06, -8.08, 17.3], [-2.39, -10.28, 18.07], [6.0, -7.3, 18.55], [-1.16, -12.52, 18.54], [-4.89, -9.6, 18.91], [3.59, -6.65, 19.67], [3.5, -4.04, 19.53], [-3.39, -8.4, 20.44], [1.22, -12.02, 6.99], [-5.98, -6.74, 6.98], [2.37, -9.13, 7.56], [-3.53, -6.25, 8.01], [-1.18, -11.4, 8.09], [-0.03, -8.43, 8.66], [1.18, -13.24, 9.34], [1.22, -10.65, 9.23], [2.35, -7.75, 9.73], [-1.27, -9.95, 10.36], [-3.64, -4.76, 10.41], [-4.76, -6.97, 11.03], [1.25, -11.78, 11.55], [1.19, -9.19, 11.57], [0.0, -13.99, 12.13], [-1.19, -11.05, 12.72], [-1.13, -8.45, 12.74], [-4.77, -5.55, 13.24], [1.13, -7.75, 13.85], [1.13, -10.29, 13.91], [0.0, -12.49, 14.52], [-1.13, -9.6, 15.01], [-5.97, -6.99, 15.0], [2.39, -11.81, 15.6], [1.19, -8.86, 16.21], [-3.51, -6.27, 16.15], [-0.01, -11.1, 16.73], [1.13, -13.31, 17.27], [-1.22, -8.17, 17.39], [2.43, -10.31, 17.96], [-3.48, -7.38, 18.36], [-3.57, -4.84, 18.4], [-0.0, -9.64, 19.18], [-5.81, -6.66, 19.54], [1.32, -11.87, 19.48], [2.65, -8.98, 19.97], [-3.79, -5.14, 31.28], [-5.58, -8.99, 31.22], [3.36, -10.55, 31.42], [-3.79, -7.44, 30.75], [1.58, -13.06, 29.86], [1.58, -9.99, 29.14], [3.37, -11.54, 29.07], [-5.57, -7.63, 29.02], [3.36, -9.35, 27.6], [1.58, -13.17, 27.53], [-3.79, -7.02, 27.54], [3.37, -11.69, 26.77], [1.59, -9.56, 26.07], [-5.59, -6.49, 25.26], [-3.77, -8.06, 25.32], [1.58, -11.91, 25.22], [-3.76, -5.99, 23.69], [1.63, -9.7, 23.78], [3.31, -11.42, 23.61], [-3.64, -8.35, 23.02], [-5.59, -6.34, 22.2], [1.45, -10.56, 21.64], [-4.25, -4.66, 21.24], [-5.47, -8.59, 21.47], [-0.21, -12.88, 31.28], [5.15, -8.99, 31.22], [-0.21, -10.55, 31.42], [-0.21, -15.19, 30.75], [-2.0, -13.06, 29.86], [-2.0, -9.99, 29.14], [-0.21, -11.54, 29.07], [5.15, -7.63, 29.02], [-0.21, -9.35, 27.6], [-2.0, -13.17, 27.53], [-0.21, -14.77, 27.54], [-0.21, -11.69, 26.77], [-1.99, -9.56, 26.01], [5.15, -6.49, 25.3], [-0.23, -0.33, 25.28], [-1.99, -11.9, 25.2], [-0.28, -13.75, 23.68], [-1.91, -9.79, 23.7], [-0.17, -11.41, 23.64], [-0.28, -0.62, 22.93], [5.35, -6.2, 21.77], [-1.73, -10.87, 21.34], [0.05, -12.46, 21.3], [5.02, -8.53, 21.37], [-0.21, -5.14, 31.28], [-2.0, -8.99, 31.22], [-0.21, -2.8, 31.42], [-0.21, -7.44, 30.75], [-2.0, -5.32, 29.86], [-2.0, -2.24, 29.14], [-0.21, -3.8, 29.07], [-2.0, -7.63, 29.02], [-0.21, -1.61, 27.6], [-2.0, -5.43, 27.53], [-0.21, -7.02, 27.54], [-0.21, -3.95, 26.77], [5.14, -9.55, 25.97], [-1.99, -6.45, 25.31], [-0.17, -8.04, 25.41], [-2.0, -4.14, 25.18], [-0.19, -5.86, 23.8], [5.03, -9.78, 23.63], [-0.24, -3.56, 23.55], [-0.18, -8.18, 23.2], [-2.04, -6.1, 22.07], [-2.35, -3.14, 21.4], [-0.24, -4.69, 21.39], [-1.49, -8.57, 21.41], [3.36, -5.14, 31.28], [1.57, -8.99, 31.22], [-3.79, -10.55, 31.42], [3.37, -7.44, 30.75], [1.58, -5.32, 29.86], [1.58, -2.24, 29.14], [3.37, -3.8, 29.07], [1.58, -7.63, 29.02], [-3.79, -9.35, 27.6], [1.58, -5.43, 27.53], [3.37, -7.02, 27.54], [3.37, -3.95, 26.77], [1.57, -1.78, 26.0], [1.6, -6.43, 25.29], [3.34, -8.06, 25.27], [1.55, -4.11, 25.2], [3.39, -5.92, 23.8], [1.58, -2.02, 23.68], [-3.77, -11.31, 23.7], [3.26, -8.15, 22.91], [1.65, -5.98, 22.01], [1.61, -3.21, 21.27], [3.58, -4.65, 21.65], [1.19, -8.2, 21.37]], "relaxed_positions_A": [[-1.16, -4.27, 6.99], [-1.22, -6.74, 6.98], [-0.01, -1.39, 7.56], [1.24, -6.25, 8.01], [3.59, -11.4, 8.09], [4.74, -8.43, 8.66], [-1.2, -5.5, 9.34], [-1.16, -2.91, 9.23], [7.12, -7.75, 9.73], [3.5, -9.95, 10.36], [1.13, -4.76, 10.41], [0.01, -6.97, 11.03], [-1.14, -4.04, 11.55], [-1.2, -1.45, 11.57], [-2.38, -6.25, 12.13], [3.58, -11.05, 12.72], [3.63, -8.45, 12.74], [0.0, -5.55, 13.24], [5.9, -7.75, 13.85], [-1.25, -2.55, 13.91], [-2.38, -4.75, 14.52], [3.62, -9.6, 15.03], [-1.18, -7.01, 15.06], [0.0, -4.08, 15.6], [5.94, -8.84, 16.23], [1.26, -6.26, 16.29], [-2.38, -3.38, 16.7], [-1.24, -5.59, 17.34], [3.53, -8.05, 17.41], [-0.0, -2.56, 18.07], [1.28, -7.38, 18.73], [1.17, -4.81, 18.56], [4.82, -9.59, 18.97], [-1.19, -6.74, 19.69], [-1.22, -4.15, 19.51], [-0.12, -1.02, 20.17], [3.61, -4.27, 6.99], [3.55, -6.74, 6.98], [-2.4, -9.13, 7.56], [-1.15, -14.0, 8.01], [1.2, -3.65, 8.09], [-4.8, -8.43, 8.66], [3.56, -5.5, 9.34], [-3.55, -10.65, 9.23], [-2.42, -7.75, 9.73], [1.11, -2.21, 10.36], [-1.25, -12.51, 10.41], [4.78, -6.97, 11.03], [3.63, -4.04, 11.55], [-3.58, -9.19, 11.57], [2.38, -6.25, 12.13], [1.19, -3.3, 12.72], [-5.9, -8.45, 12.74], [4.77, -5.55, 13.24], [-3.63, -7.75, 13.85], [-3.63, -10.29, 13.91], [2.38, -4.75, 14.52], [1.24, -1.86, 15.02], [3.58, -7.0, 15.05], [-2.38, -11.78, 15.65], [-3.58, -8.87, 16.23], [-1.14, -13.97, 16.27], [2.35, -3.38, 16.71], [3.51, -5.54, 17.36], [-6.05, -8.05, 17.35], [-2.37, -10.27, 18.1], [6.03, -7.3, 18.58], [-1.16, -12.52, 18.6], [-4.88, -9.57, 18.96], [3.68, -6.59, 19.7], [3.51, -4.02, 19.58], [-3.37, -8.38, 20.51], [1.22, -12.02, 6.99], [-5.98, -6.74, 6.98], [2.37, -9.13, 7.56], [-3.53, -6.25, 8.01], [-1.18, -11.4, 8.09], [-0.03, -8.43, 8.66], [1.18, -13.24, 9.34], [1.22, -10.65, 9.23], [2.35, -7.75, 9.73], [-1.27, -9.95, 10.36], [-3.64, -4.76, 10.41], [-4.76, -6.97, 11.03], [1.25, -11.78, 11.55], [1.19, -9.19, 11.57], [0.0, -13.99, 12.13], [-1.19, -11.05, 12.72], [-1.13, -8.45, 12.74], [-4.77, -5.55, 13.24], [1.13, -7.75, 13.85], [1.13, -10.29, 13.91], [0.0, -12.49, 14.52], [-1.12, -9.6, 15.04], [-5.96, -6.99, 15.02], [2.38, -11.8, 15.62], [1.2, -8.85, 16.25], [-3.51, -6.25, 16.19], [-0.0, -11.1, 16.77], [1.12, -13.28, 17.31], [-1.22, -8.14, 17.44], [2.4, -10.26, 18.1], [-3.49, -7.35, 18.42], [-3.58, -4.8, 18.49], [-0.03, -9.59, 19.25], [-5.8, -6.63, 19.62], [1.28, -11.85, 19.59], [2.75, -8.92, 20.17], [-3.81, -5.16, 31.37], [-5.6, -9.01, 31.32], [3.33, -10.57, 31.52], [-3.81, -7.46, 30.84], [1.55, -13.09, 29.96], [1.55, -10.01, 29.24], [3.34, -11.57, 29.16], [-5.6, -7.65, 29.12], [3.34, -9.38, 27.7], [1.55, -13.19, 27.63], [-3.81, -7.05, 27.63], [3.34, -11.72, 26.87], [1.57, -9.61, 26.18], [-5.61, -6.54, 25.38], [-3.8, -8.1, 25.39], [1.54, -11.97, 25.29], [-3.79, -5.96, 23.81], [1.58, -9.68, 23.91], [3.29, -11.38, 23.71], [-3.68, -8.32, 23.09], [-5.61, -6.32, 22.3], [1.44, -10.57, 21.75], [-4.21, -4.66, 21.37], [-5.47, -8.57, 21.52], [-0.24, -12.91, 31.37], [5.12, -9.01, 31.32], [-0.24, -10.57, 31.52], [-0.24, -15.21, 30.84], [-2.03, -13.09, 29.96], [-2.03, -10.01, 29.24], [-0.24, -11.57, 29.16], [5.13, -7.65, 29.12], [-0.24, -9.38, 27.7], [-2.03, -13.19, 27.63], [-0.24, -14.79, 27.63], [-0.24, -11.72, 26.87], [-2.02, -9.6, 26.13], [5.13, -6.53, 25.41], [-0.26, -0.38, 25.34], [-2.03, -11.95, 25.29], [-0.28, -13.73, 23.82], [-1.97, -9.78, 23.81], [-0.22, -11.39, 23.73], [-0.3, -0.59, 22.99], [5.28, -6.18, 21.95], [-1.76, -10.87, 21.43], [-0.0, -12.46, 21.43], [4.96, -8.51, 21.45], [-0.24, -5.16, 31.37], [-2.03, -9.01, 31.32], [-0.24, -2.82, 31.52], [-0.24, -7.46, 30.84], [-2.03, -5.34, 29.96], [-2.03, -2.27, 29.24], [-0.24, -3.82, 29.16], [-2.03, -7.65, 29.12], [-0.24, -1.63, 27.7], [-2.03, -5.45, 27.63], [-0.24, -7.05, 27.63], [-0.24, -3.97, 26.87], [5.11, -9.6, 26.09], [-2.03, -6.5, 25.43], [-0.2, -8.08, 25.5], [-2.03, -4.18, 25.26], [-0.25, -5.84, 23.91], [5.03, -9.75, 23.75], [-0.26, -3.54, 23.65], [-0.23, -8.16, 23.3], [-2.06, -6.08, 22.17], [-2.29, -3.12, 21.52], [-0.25, -4.65, 21.48], [-1.48, -8.59, 21.48], [3.34, -5.16, 31.37], [1.55, -9.01, 31.32], [-3.82, -10.57, 31.52], [3.34, -7.46, 30.84], [1.55, -5.34, 29.96], [1.55, -2.27, 29.24], [3.34, -3.82, 29.16], [1.55, -7.65, 29.12], [-3.82, -9.38, 27.7], [1.55, -5.45, 27.63], [3.34, -7.05, 27.63], [3.34, -3.97, 26.87], [1.54, -1.83, 26.11], [1.58, -6.46, 25.39], [3.32, -8.09, 25.35], [1.54, -4.15, 25.28], [3.4, -5.9, 23.87], [1.55, -1.99, 23.79], [-3.81, -11.31, 23.76], [3.22, -8.15, 23.01], [1.59, -6.02, 22.13], [1.59, -3.17, 21.42], [3.5, -4.64, 21.7], [1.16, -8.26, 21.49]], "largest_force_eV_per_A": 0.055}, "run_times": ["structure search with the learned potential PET-MAD and D3 (204 atoms): 803 s on 16 vCPUs (AMD EPYC).", "r²SCAN+rVV10 relaxation of a slab in our DFT code, 7 runs (96 to 204 atoms): 177 to 1,645 s each on 16 vCPUs (Intel Xeon).", "r²SCAN+rVV10 single point of a slab in our DFT code, 3 runs (204 atoms): 306 to 859 s each on 60 vCPUs (AMD EPYC, Intel Xeon).", "r²SCAN+rVV10 single point of a slab in our DFT code, 4 runs (96 to 108 atoms): 127 to 415 s each on 16 vCPUs (Intel Xeon)."]}